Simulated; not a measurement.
{"formula": "Fe5Ge", "space_group": "P-3m1", "property": "magnetocrystalline anisotropy and orbital moments", "method": {"name": "r²SCAN with spin–orbit coupling, in the projected form, by second variation, summed by tetrahedra", "program": "dft", "known_error": "On 20 ferromagnetic metals in our tests, given their measured structures and orders, it had the measured easy direction for 16 and the anisotropy constant within a factor of two for 10, but another order can reverse its sign. r²SCAN has no unique form for spins that can tilt. On 60 random magnets with small cells, in the DFT code but with smearing, older PAW data and coarser k-meshes, the spin–orbit part in its multicollinear form, which we trust less, differed from the projected form's by a median of 21%, and had the other sign for 6. In the projected form, second variation came within 10% of self-consistent runs for 56 of the 58 of those that had both."}, "notes": ["Spin–orbit coupling is added to the collinear state by second variation. In r²SCAN the spin moments within atomic spheres are Fe1 2.80, Fe2 2.74, Fe3 2.60, Ge −0.07 μB.", "The anisotropy field is 2K/M, the magnetic hardness is √(K/μ₀M²), and the bound on the energy product is for a coercivity as large as that field.", "The anisotropy is for 0 K, and includes the dipolar energy. We haven't tested the orbital moments against measurements.", "An element's sites are numbered as they come in the structure.", "The remaining notes are on the crystal's structure and ground state.", "r²SCAN puts the magnetic metals Cr, Fe and Co too low in energy beside many of their compounds, so one that has been made can seem unstable, most of all where that element is among its competing phases.", "r²SCAN can give a metal moments that are too large, or that the real one lacks, and can choose the wrong order."], "structure": {"cell": {"a": 4.07, "c": 5.004}, "sites": [["Fe", "1a", 0, 0, 0], ["Fe", "2d", "1/3", "2/3", 0.1737], ["Fe", "2d", "1/3", "2/3", 0.682], ["Ge", "1b", 0, 0, 0.5]], "relaxed_in": "r²SCAN", "starting_structure": "a calculated one from the Open Quantum Materials Database"}, "values": {"anisotropy_constant_MJ_per_m3": 1.74, "anisotropy_energy_meV_per_magnetic_atom": 0.16, "easy_axis": "c", "direction_is_clear_of_the_k_point_error": true, "anisotropy_field_T": 2.1, "magnetic_hardness_parameter": 0.71, "bound_on_the_energy_product_kJ_per_m3": 872, "spin_magnetisation_T": 2.09, "orbital_moments_μB": {"spins along c": {"Fe1": 0.073, "Fe2": 0.046, "Fe3": 0.081}, "spins along a": {"Fe1": 0.058, "Fe2": 0.047, "Fe3": 0.063}}}, "ground_state": {"method": "r²SCAN", "program": "dft", "energy_above_hull_meV_per_atom": 7, "magnetic_order": "ferromagnetic"}, "notes_on_the_results": {"notes": ["The easy axis is c. Spins at right angles to it, along a, cost 0.156 meV per magnetic atom more, so K = 1.74 MJ/m³, to within about 0.13 from the k-points and how they are summed.", "In meV per magnetic atom, the energy along a less that along c is made of +0.139 from spin–orbit coupling in second variation with smearing, +0.023 from removing the smearing and −0.007 from the dipolar fields between the atoms (without a sample's shape). Half the change in each element's spin–orbit energy is Fe +0.133, Ge +0.004. That splits what two elements cause together equally between them, and would add up to the first part if second order were exact.", "Orbital moments are means over a site's atoms, projected on orthogonalised (Löwdin) atomic orbitals, in second variation, and positive where parallel to the atom's spin.", "The dipolar part is summed over the spin density of the run without spin–orbit coupling. It leaves out each atom's field on itself, taking an atom to be all the points that lie nearest to it.", "In its projected form, r²SCAN sees the spin density only along the direction that is being tested, so a tilt of the spins away from that direction has no exchange field.", "The finest k-mesh has 13,122 points. The directions' energies are summed on it by tetrahedra, which have no smearing but converge more slowly with the k-mesh. The density, the spin and orbital moments and the elements' shares have a Gaussian smearing of 0.1 eV. The PAW data and the cutoff, of 561 eV, are the defaults of the DFT code."]}, "run_times": {"this_property": ["r²SCAN single point (6 atoms, 486 k-points, spin-polarised): 14 s on 4 vCPUs (Intel Xeon).", "NumPy and SciPy, dipolar sum over the spin density: 4 s on 4 vCPUs (Intel Xeon).", "r²SCAN single point with force-theorem magnetic anisotropy, continued from the converged state, 2 runs (6 atoms, 486 k-points, spin-polarised): 2.4 min (3,888-point k-mesh for the non-self-consistent bands) and 5.0 min (13,122-point k-mesh for the non-self-consistent bands) on 4 vCPUs (Intel Xeon).", "Together these used 31 vCPU-minutes."]}}